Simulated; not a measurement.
{"title": "HF replacing NH₂ on (*N)₃Si(NH₂), with a neighbouring group of the surface as the proton's relay, on β-Si₃N₄(10-10) with 4.5 NH₂ and 4.5 NH per nm²", "sort": "exchange of an end group", "process": "chemical etching, by neutral molecules or atoms in a vacuum, with no ions, light or solvent", "equation": "(*N)₃Si(NH₂) + HF(g) → (*N)₃SiF + NH₃(g)", "notation": "A star marks an atom that is bound to the rest of the solid, a dot a dangling bond, and (g) one molecule or atom in the gas.", "surface": "β-Si₃N₄(10-10) with 4.5 NH₂ and 4.5 NH per nm².", "molecules": ["HF, hydrogen fluoride"], "series": [{"series": "A molecule breaks one of a surface atom's bonds (the etchant: HF; the surface: β-Si₃N₄(10-10) with 4.5 NH₂ and 4.5 NH per nm²; the site: 1; the bond: to NH₂; the atom's end groups: (NH₂); the atom's bonds to the solid: 3)", "what_changes": "the proton's relay", "here": "a group of the surface"}, {"series": "A molecule breaks one of a surface atom's bonds (the etchant: HF; the proton's relay: a group of the surface; the atom's end groups: (NH₂); the atom's bonds to the solid: 3; the kind of bond: an end group's)", "what_changes": "the surface and its site", "here": "β-Si₃N₄(10-10) with 4.5 NH₂ and 4.5 NH per nm²; site 1; (*N)₃Si(NH₂); bond to NH₂"}], "method": {"slab": "The slab was cut from the bulk crystal, with six planes of Si. Its lowest layers are held at the bulk's places, and their cut bonds are capped with H. Its top was annealed with the learned potential PET-MAD-S 1.6, and r²SCAN+rVV10 then chose among several forms. For this record DFT relaxed all but the 48 held atoms of the slab's 120 (Si₃₆N₅₄H₃₀), in a periodic cell of 11.56 by 11.56 Å at 98° (1.32 nm²) that is 25 Å high. The cell's sides and the held atoms' places were set beforehand, with our DFT code, another plane-wave PAW code.", "dft": "Plane-wave PAW DFT in VASP 6.6.1, with a cutoff of 500 eV, the Γ point alone, Gaussian smearing of 0.01 eV and a dipole correction. Each gas is one molecule in a box, at the same cutoff. The PAW datasets are VASP's F_GW_new, H_GW, N_GW_new and Si, whose projectors are applied in real space on slabs. Structures were converged on r²SCAN+rVV10's own forces, to 0.03 eV/Å unless a doubt says otherwise, by our optimiser, in which a learned potential only chooses the next point. Each energy is then a single point from a fresh start, with its total moment held at a whole number. Where a closed shell on a slab had orbitals that polarise easily, or a narrow gap, a start with opposed moments was tried too, and a triplet if that won, if the gap was narrow or, in r²SCAN+rVV10, if one atom had filled and empty levels close together. A molecule with a small gap was tried at other total moments. Other methods began from r²SCAN+rVV10's moments, and on a slab kept an open shell's total. The lowest state is given, and that search can miss a lower one. The values in HSE06-D3(BJ), rev-vdW-DF2 and RPBE are such single points on r²SCAN+rVV10's structures, and not those methods' own minima or saddles. RPBE has no dispersion term, so can put a state that dispersion binds, as it does a large adsorbed molecule, far too high. Short launches in RPBE start each run, seed its spins, and print the charges of r²SCAN+rVV10's orbitals, which they then hold still. Their energies and forces, of which VASP can warn, aren't used. HSE06's exact exchange is on VASP's coarser grid (PRECFOCK = Fast), which by an estimate puts about 1% of such cases off by 0.02 to 0.05 eV, or over 10% of a small value.", "search": "Paths were searched with the potential PET-MAD (PET-MAD-S 1.6, learned from r²SCAN without spin), with D3(BJ) added. From 2 choices of reacting atoms it relaxed 153 poses with the bonds half made, tried to climb from 3 of them to saddles, and drove the bonds from 16 other starts, and found 3 paths, repeats included. 3 of the lowest paths were then tried in DFT. The record gives one that runs downhill from the gas if there is one, and otherwise the lowest, preferring those without side reactions. Each saddle has a negative curvature in DFT, and was followed down on both sides. A lower path, or another reaction altogether, may exist. Any barrier between the gas and the path's start wasn't searched for in DFT. Beside those counts, a second search from 22 new starts, with another learned potential, offered DFT one further path. The lowest product was also sought by a second search, from new starts. Paths were only sought at the bonds that have a relay nearby, but products at any of the site's like bonds. Adsorbed forms were then sought again, by 228 relaxations on PET-MAD, this time also keeping those in which a proton passes to a base. Some began on the nearby NH₂ groups, which was only tried for hydrogen halides. DFT relaxed 1 of the new forms.", "clusters": "A value “on a cluster” is the slab's in HSE06-D3(BJ), plus the named method's less HSE06-D3(BJ)'s on H12FN5Si2, which is cut from each structure around the reacting atoms, with H on its 7 cut bonds. A gas is its own cluster. Those runs are PySCF's, all-electron and scalar-relativistic (X2C), with density fitting and no counterpoise correction. The functionals are in x2c-TZVPPall with added diffuse functions, and the VV10 and rVV10 terms are evaluated on densities that were converged without them. CCSD(T) is on restricted Hartree–Fock orbitals in x2c-TZVPPall, with a frozen core, and without the empty natural orbitals that MP2 and HSE06 hardly fill. MP2 adds those orbitals and the step to x2c-QZVPPall with diffuse functions, without extrapolating. Whatever the cluster leaves out, such as most of a molecule's binding by dispersion, stays the hybrid's. As a test of the cut, the change from r²SCAN+rVV10 to HSE06-D3(BJ) in the reaction energy differs by 0.03 eV between cluster and slab, or 2% of that value. In six steps of deposition, ωB97M-V's values on a cluster lay a mean 0.07 eV (6%) from its values on the whole slab in our DFT code, mostly binding more, and 0.19 eV (25%) for one adsorption.", "zero_point_terms": "They are harmonic, from the vibrations of 13 atoms at and around the reacting bonds, with all the others held. DFT's are from central differences of 0.03 Å, which soften the turning of an X–H, so that a free H₂'s or HF's reads up to about 200i cm⁻¹. "}, "known_errors": ["Where 17 saddles from the same search were set against experiments, mostly for small molecules on silicon and metals, r²SCAN+rVV10's energy from the gas was off by 0.38 eV on average (70% of their mean size), and too low in 16. Against seven measured activation energies of eliminations from silanes, halodisilanes and germanes in the gas, r²SCAN+rVV10 with zero-point terms was off by 0.18 eV on average (8%), and missed our mark on the changes between like reactions (0.28 eV off, or about 100% of their mean size). On those molecules ωB97M-V (7%) and CCSD(T) (5%) met our marks. The highest step of one atom's removal didn't predict the measured activation energies of eight whole etches of Si and SiO₂, and missed our mark. Three of those, all by halogens or their atoms, had a stage for which no path to a stable product was found, and the other five were off by 0.8 eV on average (about 80%). These checks, and any counts of repeated searches, are from calculations in our DFT code, another code. The quickest 26 of 28 steps that were searched afresh in both codes had the same sort of outcome, though in one a search found only a part of the path. Their r²SCAN+rVV10 barriers and other energies differed by a mean 0.018 eV (under 2%), and by at most 0.05 eV but for two reaction energies (0.13 and 0.28 eV), whose searches probably found different products. The other 2 weren't compared.", "In a random 44 steps with a whole barrier, a harder search from another seed moved that by a mean 0.04 eV (3%), and lowered no highest saddle by over 0.05 eV, but in two it found only a barrier 0.3 or 0.5 eV (5 or 48%) higher. Of eight with a partial or stray path, it lowered one by 1.05 eV (75% of those barriers' mean). Of 11 with no barrier, it gave a saddle in one. ", "Energies are electronic ones, extrapolated to no smearing, with no zero-point, thermal or entropy terms and no spin–orbit coupling. They hold for this slab and coverage, and the slab's size wasn't varied for this case.", "A lower adsorbed form may still lie nearby. "], "doubts": ["Some of these results are doubtful; see the notes after them."], "reacting_bonds": {"mechanism_searched": "The reacting Si atom gains F, and the N atom from which it parts gains H. The proton goes by way of a neighbouring group of the surface, which takes it and gives up one of its own.", "site_and_mechanism": "by a relay", "bonds_to_form": ["Si79–F121", "N105–H122", "N103–H117"], "bonds_to_break": ["F121–H122", "N105–H117", "Si79–N103"]}, "outcome": "Three saddles were found on the path.", "values": [{"quantity": "barrier, for a part of the step", "definition": "The energy of saddle 1 less that of the path's start. It's the path's largest rise from a minimum to a later saddle.", "eV": {"r²SCAN+rVV10": 0.64, "CCSD(T) on a cluster": 0.68, "HSE06-D3(BJ)": 0.71, "rev-vdW-DF2": 0.61, "RPBE": 0.79, "ωB97M-V on a cluster": 0.61}, "agreement": "The slab's 3 methods with dispersion span 0.10 eV, or 16% of r²SCAN+rVV10's value.", "zero_point_term_to_add_eV": {"r²SCAN+rVV10": 0.07}}, {"quantity": "saddle's energy from the gas, for a part of the step", "definition": "The energy of saddle 1 less that of the reactants apart. It's negative where the saddle lies below the gas's level.", "eV": {"r²SCAN+rVV10": -0.26, "CCSD(T) on a cluster": -0.01, "HSE06-D3(BJ)": -0.14, "rev-vdW-DF2": -0.26, "RPBE": 0.27, "ωB97M-V on a cluster": -0.16}, "agreement": "The slab's 3 methods with dispersion agree on the sign, and span 0.12 eV, or 46% of r²SCAN+rVV10's value. RPBE, without dispersion, has the opposite sign to r²SCAN+rVV10.", "zero_point_term_to_add_eV": {"r²SCAN+rVV10": 0.13}}, {"quantity": "reverse barrier, for a part of the step", "definition": "The energy of saddle 1 less that of the path's end. It's the largest such rise on the way back from the path's end.", "eV": {"r²SCAN+rVV10": 1.26, "CCSD(T) on a cluster": 1.41, "HSE06-D3(BJ)": 1.24, "rev-vdW-DF2": 1.14, "RPBE": 1.48, "ωB97M-V on a cluster": 1.29}, "agreement": "The slab's 3 methods with dispersion span 0.12 eV, or 10% of r²SCAN+rVV10's value.", "zero_point_term_to_add_eV": {"r²SCAN+rVV10": 0.04}}, {"quantity": "adsorption energy", "definition": "The energy of the path's start less that of the reactants apart. It's negative where the gas binds, before it reacts. Only places near the reacting sites were searched.", "eV": {"r²SCAN+rVV10": -0.9, "CCSD(T) on a cluster": -0.7, "HSE06-D3(BJ)": -0.85, "rev-vdW-DF2": -0.86, "RPBE": -0.51, "ωB97M-V on a cluster": -0.76}, "agreement": "The slab's 3 methods with dispersion agree on the sign, and span 0.05 eV, or 6% of r²SCAN+rVV10's value. RPBE, without dispersion, has the same sign as r²SCAN+rVV10.", "zero_point_term_to_add_eV": {"r²SCAN+rVV10": 0.07}}, {"quantity": "reaction energy", "definition": "The energy of the products apart less that of the reactants apart. It's negative where the step releases energy. The surface after was relaxed from this path's end, and may not be in its lowest form.", "eV": {"r²SCAN+rVV10": -1.13, "CCSD(T) on a cluster": -1.05, "HSE06-D3(BJ)": -1.01, "rev-vdW-DF2": -1.03, "RPBE": -1.19, "ωB97M-V on a cluster": -1.07}, "agreement": "The slab's 3 methods with dispersion agree on the sign, and span 0.12 eV, or 11% of r²SCAN+rVV10's value. RPBE, without dispersion, has the same sign as r²SCAN+rVV10.", "zero_point_term_to_add_eV": {"r²SCAN+rVV10": 0.02}}, {"quantity": "reaction energy before anything leaves", "definition": "The energy of the path's end less that of the reactants apart.", "eV": {"r²SCAN+rVV10": -1.52, "CCSD(T) on a cluster": -1.42, "HSE06-D3(BJ)": -1.39, "rev-vdW-DF2": -1.4, "RPBE": -1.21, "ωB97M-V on a cluster": -1.45}, "agreement": "The slab's 3 methods with dispersion agree on the sign, and span 0.13 eV, or 9% of r²SCAN+rVV10's value. RPBE, without dispersion, has the same sign as r²SCAN+rVV10.", "zero_point_term_to_add_eV": {"r²SCAN+rVV10": 0.09}}, {"quantity": "desorption energy of what leaves", "definition": "The energy of the products apart less that of the path's end. It includes the surface's relaxation afterwards, and no barrier to it was searched for.", "eV": {"r²SCAN+rVV10": 0.38, "CCSD(T) on a cluster": 0.37, "HSE06-D3(BJ)": 0.38, "rev-vdW-DF2": 0.37, "RPBE": 0.01, "ωB97M-V on a cluster": 0.38}, "agreement": "The slab's 3 methods with dispersion agree on the sign, and span 0.01 eV, or 3% of r²SCAN+rVV10's value.", "zero_point_term_to_add_eV": {"r²SCAN+rVV10": -0.07}}], "notes": ["Where two minima follow each other on the path, the saddle between them wasn't located. They can differ in conformation or in bonding.", "A separate search over sites and conformers found no product of this equation alone that lies more than 0.05 eV below this path's.", "No rate is given, since the barrier or the vibrations that were calculated don't support one."], "states": {"about": "All of these are r²SCAN+rVV10's, unless a key names another method. An atom's number is its place in the cell, and a bonded neighbour is any atom within about 1.3 times the sum of the covalent radii, which at a saddle can be a mere contact. Energies count from the surface before the step, with any arriving gas far away. An imaginary wavenumber is from DFT's curvature along a direction that the optimiser's model gave, so its size is roughly a lower limit. Stiff vibrations are the harmonic ones above 1300 cm⁻¹, of the atoms around the reacting bonds alone. A slab's gap and edges are those of the whole thin slab at its k-points, surface states and underside included, so they aren't the material's own. Where a molecule has no bound empty level, its LUMO is a state of its box. The dipole is the whole cell's, and is positive where its positive end is on top. Bader's charges are from VASP's smooth valence density, in basins that critic2 found, and in tests lay up to 0.23 e from those of our DFT code (about 6% of Si's, and 10% of H's). ", "in_order": [{"state": "the surface before the step", "is": "a minimum", "lengths_Å": {"N103–H117": 2.88, "N105–H117": 1.01, "Si79–N103": 1.73}, "stiff_vibrations_per_cm": [1583, 1596, 3423, 3430, 3530, 3532], "bonded_neighbours_Å": {"Si79": "N103 1.73, N67 1.73, N65 1.73, N69 1.74", "N103": "H115 1.01, H113 1.02, Si79 1.73", "N105": "H117 1.01, H112 1.02, Si81 1.73", "H117": "N105 1.01"}, "bader_charges_e": {"Si79": 3.09, "N103": -1.66, "N105": -1.66, "H117": 0.41}, "gap_eV": {"r²SCAN+rVV10": 4.13, "HSE06-D3(BJ)": 4.67}, "band_edges_from_the_vacuum_eV": {"r²SCAN+rVV10": {"highest_filled": -4.84, "lowest_empty": -0.72}, "HSE06-D3(BJ)": {"highest_filled": -5.52, "lowest_empty": -0.85}}, "dipole_e_Å": 0.64}, {"state": "the arriving gas", "is": "a molecule of HF", "lengths_Å": {"F121–H122": 0.92}, "stiff_vibrations_per_cm": [4055], "bonded_neighbours_Å": {"F121": "H122 0.92", "H122": "F121 0.92"}, "bader_charges_e": {"F121": -0.77, "H122": 0.77}, "homo_lumo_gap_eV": {"r²SCAN+rVV10": 9.72, "HSE06-D3(BJ)": 10.73}}, {"state": "the path's start", "is": "a minimum", "energy_eV": -0.9, "lengths_Å": {"Si79–F121": 4.34, "N105–H122": 1.38, "N103–H117": 1.97, "F121–H122": 1.09, "N105–H117": 1.02, "Si79–N103": 1.73}, "bonded_neighbours_Å": {"Si79": "N69 1.72, N65 1.73, N103 1.73, N67 1.74", "N103": "H115 1.02, H113 1.02, Si79 1.73", "N105": "H112 1.02, H117 1.02, Si81 1.76", "H117": "N105 1.02", "F121": "H122 1.09", "H122": "F121 1.09"}, "bader_charges_e": {"Si79": 3.09, "N103": -1.67, "N105": -1.68, "H117": 0.49, "F121": -0.82, "H122": 0.67, "sum over the atoms from the gas": -0.15}, "gap_eV": {"r²SCAN+rVV10": 3.98, "HSE06-D3(BJ)": 4.57}, "dipole_e_Å": 0.6}, {"state": "intermediate 1", "is": "a minimum", "energy_eV": -0.37, "lengths_Å": {"Si79–F121": 3.08, "N105–H122": 1.02, "N103–H117": 1.67, "F121–H122": 3.19, "N105–H117": 1.08, "Si79–N103": 1.74}}, {"state": "saddle 1", "is": "a saddle", "energy_eV": -0.26, "lengths_Å": {"Si79–F121": 2.42, "N105–H122": 1.02, "N103–H117": 1.78, "F121–H122": 2.87, "N105–H117": 1.05, "Si79–N103": 1.75}, "angles_deg": {"H122–F121–Si79": 81, "N103–Si79–F121": 73, "F121–H122–N105": 112, "H117–N105–H122": 104, "N105–H117–N103": 146, "Si79–N103–H117": 102}, "bonded_neighbours_Å": {"Si79": "N67 1.73, N69 1.74, N103 1.75, N65 1.78", "N103": "H113 1.01, H115 1.02, Si79 1.75", "N105": "H122 1.02, H112 1.04, H117 1.05, Si81 1.85", "H117": "N105 1.05", "F121": "none", "H122": "N105 1.02"}, "bader_charges_e": {"Si79": 3.1, "N103": -1.64, "N105": -1.58, "H117": 0.54, "F121": -0.85, "H122": 0.49}, "gap_eV": {"r²SCAN+rVV10": 3.85, "HSE06-D3(BJ)": 4.44}, "dipole_e_Å": 0.75}, {"state": "intermediate 2", "is": "a minimum", "energy_eV": -0.58, "lengths_Å": {"Si79–F121": 1.76, "N105–H122": 1.02, "N103–H117": 1.88, "F121–H122": 2.79, "N105–H117": 1.05, "Si79–N103": 1.78}}, {"state": "saddle 2", "is": "a saddle", "energy_eV": -0.42, "lengths_Å": {"Si79–F121": 1.75, "N105–H122": 1.02, "N103–H117": 1.28, "F121–H122": 2.9, "N105–H117": 1.32, "Si79–N103": 1.85}, "angles_deg": {"H122–F121–Si79": 89, "N103–Si79–F121": 81, "F121–H122–N105": 99, "H117–N105–H122": 104, "N105–H117–N103": 162, "Si79–N103–H117": 98}, "imaginary_wavenumber_per_cm": 865, "stiff_vibrations_per_cm": [1510, 1564, 1638, 1681, 3354, 3471, 3478, 3576], "bonded_neighbours_Å": {"Si79": "F121 1.75, N67 1.76, N69 1.76, N103 1.85, N65 1.90", "N103": "H113 1.01, H115 1.01, H117 1.28, Si79 1.85", "N105": "H122 1.02, H112 1.02, H117 1.32, Si81 1.80", "H117": "N103 1.28, N105 1.32", "F121": "Si79 1.75", "H122": "N105 1.02"}, "bader_charges_e": {"Si79": 3.13, "N103": -1.52, "N105": -1.6, "H117": 0.51, "F121": -0.88, "H122": 0.45}, "gap_eV": {"r²SCAN+rVV10": 3.81, "HSE06-D3(BJ)": 4.35}, "dipole_e_Å": 0.91}, {"state": "intermediate 3", "is": "a minimum", "energy_eV": -0.57, "lengths_Å": {"Si79–F121": 1.74, "N105–H122": 1.02, "N103–H117": 1.05, "F121–H122": 2.75, "N105–H117": 1.79, "Si79–N103": 1.92}}, {"state": "saddle 3", "is": "a saddle", "energy_eV": -0.34, "lengths_Å": {"Si79–F121": 1.66, "N105–H122": 1.01, "N103–H117": 1.03, "F121–H122": 2.44, "N105–H117": 2.04, "Si79–N103": 2.37}, "angles_deg": {"H122–F121–Si79": 99, "N103–Si79–F121": 72, "F121–H122–N105": 108, "H117–N105–H122": 97, "N105–H117–N103": 144, "Si79–N103–H117": 92}, "stiff_vibrations_per_cm": [1568, 1610, 1673, 3224, 3434, 3476, 3544, 3565], "bonded_neighbours_Å": {"Si79": "F121 1.66, N67 1.75, N69 1.75, N65 1.79, N103 2.37", "N103": "H115 1.01, H113 1.02, H117 1.03, Si79 2.37", "N105": "H122 1.01, H112 1.02, Si81 1.74", "H117": "N103 1.03", "F121": "Si79 1.66", "H122": "N105 1.01"}, "bader_charges_e": {"Si79": 3.1, "N103": -1.32, "N105": -1.66, "H117": 0.49, "F121": -0.88, "H122": 0.44}, "gap_eV": {"r²SCAN+rVV10": 3.95, "HSE06-D3(BJ)": 4.53}, "dipole_e_Å": 0.76}, {"state": "the path's end", "is": "a minimum", "energy_eV": -1.52, "lengths_Å": {"Si79–F121": 1.62, "N105–H122": 1.01, "N103–H117": 1.01, "F121–H122": 2.01, "N105–H117": 3.81, "Si79–N103": 3.91}, "stiff_vibrations_per_cm": [1538, 1642, 1667, 3407, 3531, 3534, 3573, 3640], "bonded_neighbours_Å": {"Si79": "F121 1.62, N69 1.71, N67 1.71, N65 1.72", "N103": "H115 1.01, H117 1.01, H113 1.02", "N105": "H122 1.01, H112 1.01, Si81 1.71", "H117": "N103 1.01", "F121": "Si79 1.62", "H122": "N105 1.01"}, "bader_charges_e": {"Si79": 3.14, "N103": -1.29, "N105": -1.72, "H117": 0.45, "F121": -0.88, "H122": 0.47}, "gap_eV": {"r²SCAN+rVV10": 4.18, "HSE06-D3(BJ)": 4.75}, "dipole_e_Å": 0.53}, {"state": "the surface after the step", "is": "a minimum", "lengths_Å": {"Si79–F121": 1.62, "N105–H122": 1.01, "F121–H122": 2.03}, "stiff_vibrations_per_cm": [1544, 3525, 3627], "bonded_neighbours_Å": {"Si79": "F121 1.62, N69 1.70, N67 1.71, N65 1.71", "N105": "H122 1.01, H112 1.01, Si81 1.71", "F121": "Si79 1.62", "H122": "N105 1.01"}, "bader_charges_e": {"Si79": 3.14, "N105": -1.71, "F121": -0.88, "H122": 0.47}, "gap_eV": {"r²SCAN+rVV10": 4.29, "HSE06-D3(BJ)": 4.87}, "band_edges_from_the_vacuum_eV": {"r²SCAN+rVV10": {"highest_filled": -5.03, "lowest_empty": -0.74}, "HSE06-D3(BJ)": {"highest_filled": -5.69, "lowest_empty": -0.82}}, "dipole_e_Å": 0.49}, {"state": "the leaving gas", "is": "a molecule of NH₃", "lengths_Å": {"N103–H117": 1.01}, "stiff_vibrations_per_cm": [1662, 1662, 3443, 3565, 3565], "bonded_neighbours_Å": {"N103": "H117 1.01, H113 1.01, H115 1.01", "H117": "N103 1.01"}, "bader_charges_e": {"N103": -1.2, "H117": 0.39}, "homo_lumo_gap_eV": {"r²SCAN+rVV10": 6.21, "HSE06-D3(BJ)": 6.76}}]}, "structures": {"about": "Positions in Å of the reacting groups and the atoms that hold them, with the vacuum along +z. The minima and saddles are r²SCAN+rVV10's. The slab is periodic in its plane, so two bonded atoms may be printed a cell apart.", "the path's start": "N65 0.26 8.02 12.16; N67 2.95 8.87 12.36; N69 0.76 10.77 12.33; Si79 1.31 9.22 12.83; Si81 -0.86 11.14 12.80; N103 1.13 9.18 14.56; N105 -0.80 11.20 14.56; H112 -1.71 11.43 14.94; H113 1.48 8.31 14.94; H115 1.64 9.93 15.01; H117 -0.42 10.33 14.94; F121 0.80 13.05 14.79; H122 0.09 12.23 14.76", "saddle 1": "N65 0.27 8.03 12.16; N67 2.93 8.82 12.32; N69 0.72 10.73 12.24; Si79 1.35 9.25 12.88; Si81 -0.86 11.12 12.65; N103 0.92 8.99 14.56; N105 -0.78 11.12 14.50; H112 -1.69 11.41 14.88; H113 0.65 8.05 14.79; H115 1.63 9.38 15.18; H117 -0.38 10.18 14.78; F121 2.60 10.86 14.18; H122 -0.06 11.79 14.77", "saddle 2": "N65 0.29 8.05 12.17; N67 2.94 8.79 12.30; N69 0.70 10.73 12.28; Si79 1.42 9.31 13.03; Si81 -0.88 11.09 12.73; N103 0.60 8.78 14.60; N105 -0.84 10.91 14.52; H112 -1.76 11.10 14.91; H113 0.14 7.88 14.55; H115 1.20 8.85 15.41; H117 -0.24 9.75 14.69; F121 2.31 10.33 14.15; H122 -0.19 11.58 14.92", "saddle 3": "N65 0.28 8.05 12.15; N67 2.93 8.79 12.30; N69 0.72 10.72 12.28; Si79 1.37 9.23 12.95; Si81 -0.87 11.07 12.81; N103 0.38 8.13 14.79; N105 -0.83 10.79 14.52; H112 -1.69 11.08 14.98; H113 -0.03 7.22 14.63; H115 0.90 8.14 15.66; H117 -0.36 8.84 14.87; F121 1.95 9.93 14.34; H122 -0.03 11.19 14.99", "the path's end": "N65 0.25 8.01 12.16; N67 2.96 8.84 12.34; N69 0.77 10.75 12.34; Si79 1.34 9.20 12.75; Si81 -0.84 11.11 12.88; N103 0.27 6.40 15.27; N105 -0.76 11.04 14.58; H112 -1.63 11.09 15.10; H113 -0.22 6.04 14.46; H115 -0.15 5.99 16.10; H117 0.11 7.40 15.30; F121 1.28 9.10 14.37; H122 -0.07 10.45 15.01"}, "notes_on_the_results": {"doubts": ["F121–H122 parted between the path's start and intermediate 1, where no saddle was located, so the saddles given are those of other parts of the step.", "Intermediate 1 lies 0.53 eV above the path's start. No path up to it was converged, so a higher saddle may lie there."]}, "run_times": ["search for the step's paths with the learned potential PET-MAD and D3(BJ) (122 atoms): 4,412 s on 16 vCPUs (AMD EPYC).", "starts for a second search with the learned potential PET-MAD and D3(BJ) (122 atoms): 357 s on 8 vCPUs (AMD EPYC).", "searches for saddles and their ends with a learned potential, and not DFT (122 atoms): 104 s on one shared H100.", "single points on a second search's paths with the learned potential PET-MAD and D3(BJ) (122 atoms): 160 s on 4 vCPUs (AMD EPYC).", "search for the lowest product with the learned potential PET-MAD and D3(BJ), 2 runs (122 atoms): 312 to 383 s each on 16 vCPUs (Intel Xeon).", "first guesses at the step's saddles with the learned potential PET-MAD and D3(BJ) (122 atoms): 339 s on 16 vCPUs (Intel Xeon).", "relaxations with a learned potential, and not DFT (118 atoms): 36 s on one shared H100.", "checks of the proposed structures with the learned potential PET-MAD and D3(BJ) (122 atoms): 61 s on 8 vCPUs (Intel Xeon).", "search for adsorbed complexes with the learned potential PET-MAD and D3(BJ), 2 runs (122 atoms): 882 to 960 s each on 16 vCPUs (AMD EPYC, Intel Xeon).", "single points of a molecule or a capped cluster in HSE06-D3(BJ), ωB97M-V, r²SCAN+rVV10, in a triple-zeta basis, in PySCF, 9 runs (2 to 20 atoms): 10 to 142 s each on 8 vCPUs (AMD EPYC, Intel Xeon).", "CCSD(T) of a molecule or a capped cluster in a triple-zeta basis, with MP2 in a quadruple-zeta one, in PySCF, 7 runs (16 to 20 atoms): 199 to 628 s each on 16 vCPUs (AMD EPYC, Intel Xeon).", "CCSD(T) of a molecule or a capped cluster in a triple-zeta basis, with MP2 in a quadruple-zeta one, in PySCF, 2 runs (2 to 4 atoms): 10 to 11 s each on 8 vCPUs (AMD EPYC, Intel Xeon)."]}